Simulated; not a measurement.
{"formula": "Ba3MnS5", "space_group": "I4/mcm", "property": "orbital make-up of the electronic states", "method": {"name": "r²SCAN+rVV10, with Löwdin's projections of the states", "program": "our DFT code", "known_error": "In our tests on 61 crystals, our DFT code and VASP agreed within 0.05 eV on a centre and 1 point on a share nine times in ten, but another choice of orbitals often changes a share by 10 to 60% of itself, and typically moves a centre by 0.1 eV, or by 0.3 for an early metal's d and 0.7 for a metal's p."}, "notes": ["Our DFT code projects the states on free atoms' orbitals, made orthogonal by Löwdin's method, and our own script averages over energy, so counts and shares are approximate.", "A shell's centre is the mean energy of the middle 80% of its filled states, over all its element's atoms, and its marks are the means around their 10% and 90% points. Its count includes its share of the bonds, so a formally empty shell has one too.", "Energies are from the valence-band top, and states are counted down to −12 eV, or −17 for Ba 5p and S 3p. A shell may have gaps between its marks, so its centre is a mean and needn't be a level. Weight in a distant band can pull a mark far out, and the centre too.", "The shares of the highest filled and the lowest empty state are means over any states that are degenerate with them. Those within 0.3 eV can differ, since a flatter band nearby can outweigh that state.", "The rest of the states lies in shells that aren't named, such as most elements' outer s, or in no orbital, as between the atoms. Most metals' empty p shells aren't projected on, so their neighbours' counts and shares take in part of that weight.", "The empty d shell of Ba is projected on for the shares, and not for the counts.", "The d shell of Ba is wide enough to take in part of the neighbours' states, so its weight in the filled states can be too high.", "These states are calculated without spin–orbit coupling, which would split Ba 5p.", "The remaining notes are on the crystal's structure and ground state.", "Without a U, the gap in r²SCAN+rVV10 of a compound with moments on an open d shell can be several times too narrow.", "r²SCAN+rVV10 can choose the wrong magnetic order, or give one to a crystal that really has none."], "structure": {"cell": {"a": 8.316, "c": 13.889}, "sites": [["Ba", "4a", 0, 0, 0.25], ["Ba", "8h", 0.1626, 0.6626, 0], ["Mn", "4b", 0, 0.5, 0.25], ["S", "4c", 0, 0, 0], ["S", "16l", 0.1412, 0.6412, 0.3505]], "relaxed_in": "r²SCAN+rVV10", "starting_structure": "a calculated one from the Open Quantum Materials Database"}, "values": {"filled_shells": {"Ba 5p": {"electrons_per_atom": 6.0, "centre_eV": -12.38, "lower_mark_eV": -13.3, "upper_mark_eV": -11.3}, "Mn 3d": {"electrons_per_atom": 5.4, "centre_eV": -3.23, "lower_mark_eV": -4.3, "upper_mark_eV": -0.8}, "S 3p": {"electrons_per_atom": 5.1, "centre_eV": -2.21, "lower_mark_eV": -3.9, "upper_mark_eV": -0.7}}, "shares_within_0.3_eV_of_the_valence_band_top_percent": {"S 3p": 63, "Mn 3d": 25, "Ba 5d": 7, "the rest": 5}, "shares_within_0.3_eV_of_the_conduction_band_bottom_percent": {"S 3p": 55, "Mn 3d": 33, "Ba 5d": 6, "the rest": 6}, "shares_of_the_highest_filled_state_percent": {"S 3p": 63, "Mn 3d": 29, "Ba 5d": 5, "the rest": 4}, "shares_of_the_lowest_empty_state_percent": {"S 3p": 50, "Mn 3d": 37, "Ba 5d": 6, "the rest": 7}}, "ground_state": {"method": "r²SCAN+rVV10", "program": "our DFT code", "energy_above_hull_meV_per_atom": 51, "magnetic_order": "antiferromagnetic"}, "notes_on_the_results": {"notes": ["The highest energy at which Ba 5p holds most of the states is −11.11 eV, and the next band begins 0.30 eV above that."]}, "run_times": {"this_property": ["Our DFT code, r²SCAN+rVV10 single point with density of states, 2 runs (18 atoms, 5×5×5 k-mesh, 8×8×8 k-mesh for the density of states, spin-polarised): 2.2 min each on 16 vCPUs (AMD EPYC).", "Of these, the runs added for the analysis of the shells (methods run: r²SCAN+rVV10) used 36 vCPU-minutes.", "Of these, the runs added for the analysis of the band edges (methods run: r²SCAN+rVV10) used 35 vCPU-minutes.", "A calculation may also rest on runs that weren't added for it."]}}